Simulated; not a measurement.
{"formula": "Hf4MnRu3", "space_group": "Pmmm", "property": "Bader charges", "method": {"name": "r²SCAN, with Bader's analysis of the density", "program": "our DFT code", "known_error": "In our tests on over 100 crystals, our DFT code's and VASP's mean charges of an element differed by 0.01 e in the median, and by about 0.3 e at most, in perchlorates, where our DFT code's match a calculation with all the electrons."}, "notes": ["Sites are numbered by element in the order of the structure's list, and are given only where an element's atoms differ by 0.05 e or more.", "A Bader charge is not an oxidation state: in a salt it's usually smaller, and in an alloy it also counts how the atoms share the space.", "Our own script averages the atoms' charges, and gives any maximum of the density on a bond between two like atoms of a non-metal or metalloid to those atoms.", "Electrons between the atoms, as in an electride, count as an atom's unless the density has a maximum there.", "The values leave out spin–orbit coupling."], "caution": "The crystal's structure or ground state is in some doubt; see the notes after the results.", "structure": {"cell": {"a": 3.205, "b": 4.549, "c": 9.072}, "sites": [["Hf", "1a", 0, 0, 0], ["Hf", "1c", 0, 0, 0.5], ["Hf", "2r", 0, 0.5, 0.2432], ["Mn", "1f", 0.5, 0.5, 0], ["Ru", "1h", 0.5, 0.5, 0.5], ["Ru", "2s", 0.5, 0, 0.2501]], "relaxed_in": "r²SCAN", "starting_structure": "a calculated one from the Alexandria database"}, "values": {"mean_charges_e": {"Hf": 1.47, "Mn": -0.95, "Ru": -1.64}, "charges_of_unlike_sites_e": {"Hf1": 1.38, "Hf2": 1.57, "Hf3": 1.46, "Ru1": -1.52, "Ru2": -1.7}, "mean_basin_volumes_Å3": {"Hf": 13.2, "Mn": 16.5, "Ru": 21.0}}, "ground_state": {"method": "r²SCAN", "program": "our DFT code", "energy_above_hull_meV_per_atom": 37, "magnetic_order": "ferromagnetic", "kind_of_order_is_decided_in_this_method": false}, "notes_on_the_results": {"notes": ["The remaining notes are on the crystal's structure and ground state.", "The magnetic order is undecided, since the lowest states are too close to rank with confidence. DFT often gives a metal weak moments that the real one lacks, so this one's may not be real."]}, "run_times": {"this_property": ["Our DFT code, r²SCAN single point with Bader charges (8 atoms, 640 k-points, spin-polarised): 72 s on 16 vCPUs (AMD EPYC)."]}}